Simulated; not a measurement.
{"formula": "La2Pd3Ge5", "space_group": "Ibam", "property": "relaxed structure and formation energy", "method": {"name": "r²SCAN", "program": "dft", "known_error": "On alloys and other crystals with few anions or none in our tests, it missed measured formation enthalpies by 0.05 eV per atom and volumes by 1.5% on average. Its competing phases and elements may have used one too. Put on one zero, their energies agreed within 0.13 meV per atom in nine of ten, but about one magnetic run in fifty ended in another state."}, "notes": ["A learned potential took the relaxation's first steps, and DFT finished it. No distortion of lower symmetry was looked for, except any that an order of spins or orbitals brings, so the crystal may be unstable against one.", "The hull is built from a list of measured and predicted phases of these elements, in the same method. Most of those were relaxed by a learned potential and then loosely by DFT, which in a few left the potential's cell as it was.", "In our tests the cohesive energies of 22 transition metals missed by 0.4 eV per atom on average, and a compound carries its elements' errors in proportion.", "The states at the Fermi level are averaged over about 0.1 eV.", "A label such as Pd1 counts that element's sites, in the structure's order.", "Our list of phases has no other structure of this formula, so none was compared."], "values": {"formation_energy_eV_per_atom": -0.821, "energy_above_hull_meV_per_atom": 0, "cohesive_energy_eV_per_atom": 4.78, "band_gap_eV": 0.0, "states_at_fermi_level_per_eV_per_atom": 0.36, "unenhanced_sommerfeld_coefficient_mJ_per_K2_per_mol_of_atoms": 0.85, "density_g_per_cm3": 8.15, "volume_Å3_per_atom": 19.57, "magnetic_order": "none", "dimensions_of_bonding": 3, "is_polar": false, "nearest_neighbours_Å": {"Pd–Ge": 2.48, "La–Ge": 3.13}, "neighbours": {"La": "10 Ge at 3.13 to 3.37 Å and 7 Pd at 3.27 to 3.52 Å", "Pd1": "6 Ge (4 at 2.57 and 2 at 2.78 Å), 2 Pd at 3.13 Å and 4 La at 3.52 Å", "Pd2": "5 Ge (1 at 2.48, 2 at 2.53 and 2 at 2.57 Å) and 5 La (1 at 3.27, 2 at 3.38 and 2 at 3.51 Å)", "Ge1": "4 Pd at 2.57 Å, 2 Ge at 3.13 Å and 4 La at 3.26 Å", "Ge2": "3 Pd (2 at 2.53 and 1 at 2.78 Å), 2 Ge at 2.64 Å and 4 La (2 at 3.35 and 2 at 3.37 Å) [3 more Ge at 3.13 to 3.34 Å]", "Ge3": "3 Pd (1 at 2.48 and 2 at 2.57 Å), 2 Ge at 2.64 Å and 4 La (1 at 3.13, 1 at 3.33 and 2 at 3.35 Å)"}, "lowest_mixture_of_other_formulas": [{"formula": "LaPd2Ge2", "space_group": "I4/mmm", "share_of_atoms": 0.5, "formation_energy_eV_per_atom": -0.886, "structure_is_from": "the Materials Project"}, {"formula": "LaPdGe2", "space_group": "Cmcm", "share_of_atoms": 0.4, "formation_energy_eV_per_atom": -0.885, "structure_is_by_analogy": true}, {"formula": "Ge", "share_of_atoms": 0.1}], "energy_above_that_mixture_meV_per_atom": -24}, "structure": {"cell": {"a": 10.229, "b": 12.24, "c": 6.252}, "sites": [["La", "8j", 0.2332, 0.3712, 0], ["Pd", "4a", 0, 0, 0.25], ["Pd", "8j", 0.1094, 0.6389, 0], ["Ge", "4b", 0.5, 0, 0.25], ["Ge", "8g", 0, 0.2273, 0.25], ["Ge", "8j", 0.1511, 0.1083, 0]], "relaxed_in": "r²SCAN", "before_relaxation": {"source": "a calculated one from the Open Quantum Materials Database", "space_group": "Ibam", "cell": {"a": 10.298, "b": 12.317, "c": 6.272}, "sites": [["La", "8j", 0.2341, 0.3707, 0], ["Pd", "4a", 0, 0, 0.25], ["Pd", "8j", 0.1098, 0.6387, 0], ["Ge", "4b", 0.5, 0, 0.25], ["Ge", "8g", 0, 0.2275, 0.25], ["Ge", "8j", 0.1528, 0.1077, 0]]}}, "notes_on_the_results": {"notes": ["The formation energy is relative to double hcp La, fcc Pd (ferromagnetic in r²SCAN, unlike the real metal; the moments lower it by about 10 meV per atom) and diamond Ge.", "The relaxed crystal is itself among the listed phases, one built by analogy with a form of Sm₂Pd₃Ge₅.", "No lower state came from starting with parallel spins."]}, "run_times": {"relaxation_and_ground_state": ["r²SCAN single point, 2 runs (20 atoms): 14 s (96 k-points, light settings) and 21 s (24 k-points, spin-polarised) on 4 vCPUs (AMD EPYC).", "r²SCAN single point, 3 runs (20 atoms): from 15 s (96 k-points, spin-polarised, light settings) to 23 s (256 k-points) on 16 vCPUs (AMD EPYC), summing to 54 s.", "r²SCAN relaxation, 2 runs (20 atoms): 18 s (96 k-points, 5 steps) and 32 s (256 k-points, 4 steps) on 16 vCPUs (AMD EPYC).", "r²SCAN single point with band energies (20 atoms, 144 k-points, bands at 122 k-points): 29 s on 16 vCPUs (AMD EPYC).", "Together these used 38 vCPU-minutes."]}}